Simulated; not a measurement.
{"formula": "SrMgPd2Zn", "space_group": "I-4m2", "property": "relaxed structure and formation energy", "method": {"name": "r²SCAN", "program": "dft", "known_error": "On alloys and other crystals with few anions or none in our tests, it missed measured formation enthalpies by 0.05 eV per atom and volumes by 1.5% on average. Its competing phases and elements may have used any of our builds. Put on one zero, their energies agreed within 0.13 meV per atom in nine of ten, but about one magnetic run in fifty ended in another state."}, "notes": ["A learned potential took the relaxation's first steps, and DFT finished it. No distortion of lower symmetry was looked for, except any that an order of spins or orbitals brings, so the crystal may be unstable against one.", "The hull is built from a list of measured and predicted phases of these elements, in the same method. Most of those were relaxed by a learned potential and then loosely by DFT, which in a few left the potential's cell as it was.", "In our tests the cohesive energies of 22 transition metals missed by 0.4 eV per atom on average, and a compound carries its elements' errors in proportion.", "The states at the Fermi level are averaged over about 0.1 eV.", "Our list of phases has no other structure of this formula, so none was compared."], "values": {"formation_energy_eV_per_atom": -0.578, "energy_above_hull_meV_per_atom": 53, "cohesive_energy_eV_per_atom": 3.21, "band_gap_eV": 0.0, "states_at_fermi_level_per_eV_per_atom": 0.33, "unenhanced_sommerfeld_coefficient_mJ_per_K2_per_mol_of_atoms": 0.79, "density_g_per_cm3": 6.24, "volume_Å3_per_atom": 20.75, "magnetic_order": "none", "dimensions_of_bonding": 3, "is_polar": false, "nearest_neighbours_Å": {"Mg–Pd": 2.62, "Pd–Zn": 2.62, "Sr–Pd": 3.29}, "neighbours": {"Sr": "8 Pd at 3.29 Å, 4 Mg at 3.58 Å and 4 Zn at 3.58 Å", "Mg": "4 Pd at 2.62 Å, 4 Zn at 3.00 Å and 4 Sr at 3.58 Å [distorted cuboctahedron]", "Pd": "2 Mg at 2.62 Å, 2 Zn at 2.62 Å, 1 Pd at 2.71 Å and 4 Sr at 3.29 Å", "Zn": "4 Pd at 2.62 Å, 4 Mg at 3.00 Å and 4 Sr at 3.58 Å [distorted cuboctahedron]"}, "lowest_mixture_of_other_formulas": [{"formula": "SrPdZn", "space_group": "P6_3/mmc", "share_of_atoms": 0.6, "formation_energy_eV_per_atom": -0.573, "structure_is_from": "Alexandria"}, {"formula": "MgPd", "space_group": "Pm-3m", "share_of_atoms": 0.4, "formation_energy_eV_per_atom": -0.717, "structure_is_from": "the Materials Project"}], "energy_above_that_mixture_meV_per_atom": 53}, "structure": {"cell": {"a": 4.237, "c": 11.562}, "sites": [["Sr", "2a", 0, 0, 0], ["Mg", "2c", 0, 0.5, 0.25], ["Pd", "4e", 0, 0, 0.383], ["Zn", "2d", 0, 0.5, 0.75]], "relaxed_in": "r²SCAN", "before_relaxation": {"source": "a calculated one from the Alexandria database", "space_group": "I-4m2", "cell": {"a": 4.25, "c": 11.791}, "sites": [["Sr", "2a", 0, 0, 0], ["Mg", "2c", 0, 0.5, 0.25], ["Pd", "4e", 0, 0, 0.3841], ["Zn", "2d", 0, 0.5, 0.75]]}}, "notes_on_the_results": {"notes": ["The formation energy is relative to fcc Sr (ferromagnetic in r²SCAN, unlike the real metal; the moments lower that metal by about 8 meV per Sr atom), hcp Mg, fcc Pd (ferromagnetic in r²SCAN, unlike the real metal; the moments lower that metal by about 10 meV per Pd atom) and hcp Zn.", "No lower state came from starting with parallel spins."]}, "run_times": {"relaxation_and_ground_state": ["The learned potential PET-MAD, first guess at the structure, which DFT may not use (5 atoms): 14 s on 4 vCPUs (AMD EPYC).", "r²SCAN single point, 5 runs (5 atoms): from 11 s (288 k-points, spin-polarised, light settings) to 26 s (864 k-points) on 4 vCPUs (Intel Xeon), summing to 80 s.", "r²SCAN relaxation (5 atoms, 400 k-points, 5 steps): 29 s on 4 vCPUs (Intel Xeon).", "r²SCAN single point with band energies (5 atoms, 512 k-points, bands at 184 k-points): 23 s on 4 vCPUs (Intel Xeon).", "Together these used 9.7 vCPU-minutes."]}}